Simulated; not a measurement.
{"formula": "CaGeF6", "space_group": "R-3", "property": "effective masses", "method": {"name": "r²SCAN without spin–orbit coupling or phonons, as the bare bands' conductivity masses, averaged over each edge's carriers at 300 K", "program": "The DFT code and BoltzTraP2 26.3.1", "known_error": "We have no test on bands as narrow as its holes', whose masses depend strongly on the functional, and whose real carriers often hop as small polarons, while in our tests the electrons' masses of 12 semiconductors were 8% off HSE06's."}, "notes": ["A carrier's mass is the harmonic mean over directions.", "The distance to the next band is the least at one k-point, among the states within 0.1 eV of the edge.", "Coordinates of k are in the reciprocal axes of the conventional cell.", "The remaining notes are on the crystal's structure and ground state.", "The gap of a halide in r²SCAN is typically 25 to 35% too narrow, by our tests."], "values": {"electron_mass_mₑ": 0.69, "electron_masses_by_direction_mₑ": {"in the ab plane": 0.7, "along c": 0.68}, "electron_density_of_states_mass_mₑ": 0.68, "effective_density_of_conduction_states_at_300_K_per_cm3": 1.4e+19, "conduction_bottom_at": "Γ", "distance_to_the_next_conduction_band_eV": 2.94, "hole_mass_mₑ": 39, "hole_masses_by_direction_mₑ": {"in the ab plane": 46, "along c": 30}, "hole_density_of_states_mass_mₑ": 44, "effective_density_of_valence_states_at_300_K_per_cm3": 7.4e+21, "valence_top_at": "zone-boundary point k = (0.5, 0, 0.5)", "distance_to_the_next_valence_band_eV": 0.0}, "structure": {"cell": {"a": 5.294, "c": 14.167}, "sites": [["Ca", "3a", 0, 0, 0], ["Ge", "3b", 0, 0, 0.5], ["F", "18f", 0.0712, 0.3766, 0.0931]], "relaxed_in": "r²SCAN", "starting_structure": "a calculated one from the Open Quantum Materials Database"}, "ground_state": {"method": "r²SCAN", "program": "dft", "energy_above_hull_meV_per_atom": 0, "magnetic_order": "none"}, "run_times": {"this_property": ["r²SCAN single point with band energies, 2 runs (8 atoms, 98 k-points): 9 s (bands at 78 k-points) and 12 s (bands at 91 k-points) on 4 vCPUs (AMD EPYC).", "r²SCAN single point with band energies, 3 runs (8 atoms, 98 k-points): from 6 s to 10 s (both of those: bands at 320 k-points) on 16 vCPUs (AMD EPYC), summing to 25 s.", "BoltzTraP2, band interpolation and Boltzmann transport (8 atoms, 7 bands, 437 irreducible k-points): 11 s on 4 vCPUs (AMD EPYC).", "Together these used 8.8 vCPU-minutes."]}}